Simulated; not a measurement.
{"formula": "Y3Ni6Ga2", "space_group": "Im-3m", "property": "surface energy and work function", "of": {"face": "(2 1 1)", "terminations": ["Y, with Ni (out of 3 Ni) at 0.30 Å, Ni6Ga (out of Ni6Ga2) at 1.50 Å and 2 Y at 2.55 Å beneath it as cut", "Ga (out of Ni6Ga2), with 2 Y at 1.06 Å, 2 Ni (out of 3 Ni) at 1.21 Å and 2 Ga at 1.81 Å beneath it as cut"]}, "method": {"name": "r²SCAN on a slab", "program": "dft", "known_error": "In our r²SCAN tests, work functions were 0.2 eV too low on average and up to 0.7 (37 faces of 16 crystals), and five elements' mean surface energies within 21% of measurement; compounds' are untested."}, "notes": ["The slab has no spin, so any moment that Ni would take up at the face is left out.", "The surface stress is rough: in our test on one face of a metal, it went from 0.8 to 1.9 N/m with the mesh and the thickness.", "The cut isn't flat, but goes round some atoms.", "The cut breaks 16.7 Y–Ni (2.76 to 2.99 Å), 12.5 Ni–Ni (2.56 to 2.92 Å), 12.5 Y–Ga (3.15 Å), 10.4 Y–Y (3.67 Å) and 8.3 Ni–Ga (2.45 Å) bonds per nm², for the two new faces together.", "The slab's two sides differ, so its energy and stress are their means, and any pair of numbers is in the order of the terminations.", "The slab is bare and stoichiometric. A learned potential (PET-OMat) chose its cut and starting positions, from which r²SCAN relaxed it, with its middle held. A reconstruction may have been missed, and no other thickness was tried."], "values": {"mean_surface_energy_J_per_m2": 1.69, "work_function_eV": [3.3, 3.71], "mean_tensile_surface_stress_averaged_over_directions_N_per_m": 0.9, "outer_atoms_move_out_from_slab_middle_A": [{"Y": -0.09}, {"Ga": -0.14}]}, "structure": {"cell": {"a": 8.85}, "sites": [["Y", "12e", 0.2929, 0, 0], ["Ni", "24h", 0, 0.3349, 0.3349], ["Ga", "8c", 0.25, 0.25, 0.25]], "relaxed_in": "r²SCAN", "starting_structure": "a calculated one from the Materials Project", "slab": {"atoms": 66, "thickness_A": 10.8, "surface_cell": {"a": 7.66, "b": 12.52, "gamma": 90.0}}}, "ground_state": {"method": "r²SCAN", "program": "dft", "energy_above_hull_meV_per_atom": 0, "magnetic_order": "none"}, "notes_on_the_results": {"notes": ["Another cut of this face gives 1.71 J/m², as the mean of its two sides.", "Another cut of this face gives 1.72 J/m²."]}, "run_times": {"this_property": ["The learned potential PET-OMat, first guess at the structure, which DFT may not use (22 atoms): 10 s on 4 vCPUs (AMD EPYC).", "The learned potential PET-OMat, screening and relaxations of candidate slabs, 3 runs (at most 112 atoms): from 56 s (1 face) to 3.0 min (7 faces) on 16 vCPUs, summing to 4.9 min.", "r²SCAN relaxation in a fixed cell, 5 runs (cell with vacuum): from 1.9 min (44 atoms, 25 k-points, 5 steps) to 3.3 min (66 atoms, 15 k-points, 4 steps) on 16 vCPUs (Intel Xeon), summing to 13 min.", "r²SCAN single point, 3 runs: from 2.5 min (22 atoms, 735 k-points) to 4.3 min (44 atoms, 64 k-points, cell with vacuum) on 4 vCPUs, summing to 11 min.", "r²SCAN single point, 4 runs (66 atoms, cell with vacuum): from 1.8 min (49 k-points) to 6.8 min (40 k-points) on 16 vCPUs (Intel Xeon), summing to 17 min.", "r²SCAN single point (22 atoms, 720 k-points): 10 s on one H100 GPU.", "Together these used 10 vCPU-hours and 10 s of an H100.", "These runs were for 5 cuts of its faces together."]}}